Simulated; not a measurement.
{"formula": "Eu2ZnGa", "space_group": "Fm-3m", "property": "Mössbauer parameters", "of": {"nucleus": "151Eu"}, "method": {"name": "r²SCAN", "program": "dft", "known_error": "In our tests its isomer shifts missed 26 measured ones by 1.3 mm/s on average, of a range of 14."}, "notes": ["The parameters are for atoms at rest. Velocities are for the γ ray of 21.54 keV. The coupling is eQVzz, for the ground level's tabulated quadrupole moment Q of +903 mb (Stone, IAEA, INDC(NDS)-0833, 2021).", "The isomer shift is against EuF₃, from the density at the nucleus by a straight line that is fitted to the measured shifts of 26 sites. It spreads the shifts of Eu(II) about half as widely again as they are measured. For Eu(III) it has held only in oxides and a fluoride. Beside Cl and Br, r²SCAN left that ion partly divalent, and its shift 4 mm/s too low. We haven't compared this nucleus's calculated couplings with measured ones.", "Spin–orbit coupling is left out, which can move the gradients at and beside Eu. In our tests it moved some heavy elements' by next to nothing, and Bi's in Bi₂Se₃ by over half.", "The gradients are those of the magnetic state, whose order, uneven filling of the orbitals or slight distortion can give a site a gradient or an asymmetry that the structure's symmetry forbids.", "In a metal, Eu that is really trivalent or of intermediate valence can come out too nearly divalent, with a shift that is several mm/s too low.", "The remaining notes are on the crystal's structure and ground state.", "r²SCAN puts Eu's filled 4f levels too high, which narrows the gap of a compound of divalent Eu or closes it, and its volume can be 5% too small.", "r²SCAN can choose the wrong magnetic order in a metal."], "caution": "The crystal's structure or ground state is in some doubt; see the notes after the results.", "structure": {"cell": {"a": 7.454}, "sites": [["Eu", "8c", 0.25, 0.25, 0.25], ["Zn", "4a", 0, 0, 0], ["Ga", "4b", 0.5, 0.5, 0.5]], "relaxed_in": "r²SCAN", "starting_structure": "a calculated one from the Materials Project"}, "values": {"sites": {"Eu": {"isomer_shift_mm_per_s": -6.4, "quadrupole_coupling_mm_per_s": 1.73, "Vzz_1e21_V_per_m2": 1.38, "asymmetry": 0, "Vzz_axis": "along ⟨100⟩"}}}, "ground_state": {"method": "r²SCAN", "program": "dft", "energy_above_hull_meV_per_atom": 3, "magnetic_order": "antiferromagnetic"}, "notes_on_the_results": {"notes": ["No hyperfine field is given, since in our tests at Eu and Gd its contact part was 3 to 8 times the whole measured field.", "The structure's symmetry would allow no gradient at Eu, but the magnetic order, or a distortion too slight to be shown, breaks that symmetry.", "The remaining notes are on the crystal's structure and ground state.", "In its magnetic order, a distortion strains the crystal by up to 0.7%, which is averaged out in the structure that is given."]}, "run_times": {"this_property": ["r²SCAN single point with electric field gradients, 2 runs (8 atoms, spin-polarised): 30 s (864 k-points) and 51 s (1,936 k-points) on 16 vCPUs (Intel Xeon)."]}}